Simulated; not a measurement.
{"formula": "LaMn2Si3", "space_group": "Cmcm", "property": "relaxed structure and formation energy", "method": {"name": "r²SCAN", "program": "dft", "known_error": "On magnetic metals in our tests, it missed measured formation enthalpies by 0.08 eV per atom and volumes by 2% on average. Its competing phases and elements may have used any of our builds. Put on one zero, their energies agreed within 0.13 meV per atom in nine of ten, but about one magnetic run in fifty ended in another state."}, "notes": ["A learned potential took the relaxation's first steps, and DFT finished it. No distortion of lower symmetry was looked for, except any that an order of spins or orbitals brings, so the crystal may be unstable against one.", "The hull is built from a list of measured and predicted phases of these elements, in the same method. Most of those were relaxed by a learned potential and then loosely by DFT, which in a few left the potential's cell as it was.", "In our tests the cohesive energies of 22 transition metals missed by 0.4 eV per atom on average, and a compound carries its elements' errors in proportion.", "The states at the Fermi level are averaged over about 0.1 eV.", "A label such as Si1 counts that element's sites, in the structure's order.", "The formation energy is relative to double hcp La, antiferromagnetic δ-Mn (lower in r²SCAN than its usual form) and diamond Si.", "Our list of phases has no other structure of this formula, so none was compared.", "r²SCAN can give a metal moments that are too large, or that the real one lacks, and can choose the wrong order."], "structure": {"cell": {"a": 9.935, "b": 7.624, "c": 5.121}, "sites": [["La", "4c", 0, 0.1674, 0.25], ["Mn", "8e", 0.3038, 0, 0], ["Si", "4c", 0, 0.5797, 0.25], ["Si", "8g", 0.1949, 0.7761, 0.25]], "relaxed_in": "r²SCAN", "before_relaxation": {"source": "a calculated one from the Alexandria database", "space_group": "Cmcm", "cell": {"a": 9.856, "b": 7.461, "c": 5.14}, "sites": [["La", "4c", 0, 0.1603, 0.25], ["Mn", "8e", 0.3037, 0, 0], ["Si", "4c", 0, 0.5733, 0.25], ["Si", "8g", 0.1935, 0.7789, 0.25]]}}, "values": {"formation_energy_eV_per_atom": -0.484, "energy_above_hull_meV_per_atom": 65, "cohesive_energy_eV_per_atom": 4.55, "band_gap_eV": 0.0, "states_at_fermi_level_per_eV_per_atom": 0.33, "unenhanced_sommerfeld_coefficient_mJ_per_K2_per_mol_of_atoms": 0.79, "density_g_per_cm3": 5.7, "volume_Å3_per_atom": 16.16, "magnetic_order": "antiferromagnetic", "kind_of_order_is_decided_in_this_method": true, "net_moment_μB_per_formula_unit": 0.0, "dimensions_of_bonding": 3, "is_polar": false, "nearest_neighbours_Å": {"Mn–Si": 2.39, "La–Si": 3.14}, "neighbours": {"La": "11 Si at 3.14 to 3.56 Å, 8 Mn (4 at 3.44 and 4 at 3.52 Å) and 2 La at 3.62 Å", "Mn": "6 Si (2 at 2.39, 2 at 2.41 and 2 at 2.46 Å), 2 Mn at 2.56 Å and 4 La (2 at 3.44 and 2 at 3.52 Å)", "Si1": "4 Mn at 2.41 Å, 4 Si (2 at 2.45 and 2 at 2.83 Å) and 3 La (1 at 3.14 and 2 at 3.20 Å)", "Si2": "4 Mn (2 at 2.39 and 2 at 2.46 Å), 3 Si (1 at 2.45 and 2 at 2.81 Å) and 4 La (1 at 3.14, 2 at 3.24 and 1 at 3.56 Å)"}, "lowest_mixture_of_other_formulas": [{"formula": "LaMnSi2", "space_group": "Cmcm", "share_of_atoms": 0.667, "formation_energy_eV_per_atom": -0.658, "structure_is_from": "the Materials Project"}, {"formula": "MnSi", "space_group": "P2_13", "share_of_atoms": 0.333, "formation_energy_eV_per_atom": -0.332, "structure_is_from": "the Materials Project"}], "energy_above_that_mixture_meV_per_atom": 65}, "notes_on_the_results": {"notes": ["The relaxed crystal is itself among the listed phases, one from Alexandria."]}, "run_times": {"relaxation_and_ground_state": ["The learned potential PET-OMat, first guess at the structure, which DFT may not use (12 atoms): 17 s on 4 vCPUs (AMD EPYC).", "r²SCAN single point, 2 runs (12 atoms): 15 s (240 k-points, light settings) and 17 s (54 k-points, spin-polarised) on 4 vCPUs (AMD EPYC).", "r²SCAN single point, 27 runs (spin-polarised): from 8 s (12 atoms, 192 k-points, light settings) to 27 s (12 atoms, 240 k-points, light settings) on 16 vCPUs (AMD EPYC), summing to 6.5 min.", "r²SCAN relaxation, 4 runs (spin-polarised): from 17 s (12 atoms, 200 k-points, 6 steps) to 28 s (24 atoms, 96 k-points, 7 steps) on 16 vCPUs (AMD EPYC), summing to 90 s.", "r²SCAN single point with band energies (24 atoms, 240 k-points, bands at 135 k-points, spin-polarised): 42 s on 16 vCPUs (AMD EPYC).", "Together these used 2.4 vCPU-hours."]}}